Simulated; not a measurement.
{"formula": "Rb4PbP2Se8", "space_group": "Ibam", "property": "electric field gradients and quadrupole couplings", "method": {"name": "r²SCAN+rVV10", "program": "dft", "known_error": "In our tests on 74 crystals, 83 quadrupole couplings of various elements lay typically 10% from the measured ones, and within 25% four times in five, though small ones can be far off."}, "notes": ["The gradients are for atoms at rest. Vzz is the tensor's principal value of largest size. A coupling is the size of eQVzz/h, for the isotope's tabulated quadrupole moment Q (Stone, IAEA, INDC(NDS)-0833, 2021). A site's number counts its element's sites in the structure's order.", "Spin–orbit coupling is left out, which can move the gradients at and beside Pb. In our tests it moved some heavy elements' by next to nothing, and Bi's in Bi₂Se₃ by over half.", "We haven't compared a gradient at Pb with measurement, so the known error doesn't cover it.", "The remaining notes are on the crystal's structure and ground state.", "The gap in r²SCAN+rVV10 is typically 20 to 30% too narrow, by our tests.", "With spin–orbit coupling a gap in r²SCAN+rVV10 is usually too narrow, so it needn't be nearer the real one than the gap without."], "caution": "The crystal's structure or ground state is in some doubt; see the notes after the results.", "structure": {"cell": {"a": 9.321, "b": 18.923, "c": 10.439}, "sites": [["Rb", "8g", 0, 0.2364, 0.25], ["Rb", "8j", 0.1151, 0.4138, 0], ["Pb", "4a", 0, 0, 0.25], ["P", "8j", 0.2017, 0.1273, 0], ["Se", "8j", 0.0316, 0.8957, 0], ["Se", "8j", 0.245, 0.7403, 0], ["Se", "16k", 0.2078, 0.4236, 0.3275]], "relaxed_in": "r²SCAN+rVV10", "starting_structure": "a calculated one from the Materials Project"}, "values": {"sites": {"Rb1": {"Vzz_1e21_V_per_m2": 3.84, "asymmetry": 0.66, "Vzz_axis": "along b", "isotope": "87Rb", "quadrupole_coupling_size_MHz": 12.4, "highest_NQR_line_MHz": 6.62}, "Rb2": {"Vzz_1e21_V_per_m2": 1.59, "asymmetry": 0.14, "Vzz_axis": "at 79° to its shortest bond (to Se)", "isotope": "87Rb", "quadrupole_coupling_size_MHz": 5.13, "highest_NQR_line_MHz": 2.57}, "Pb": {"Vzz_1e21_V_per_m2": -9.97, "asymmetry": 0.31}, "P": {"Vzz_1e21_V_per_m2": 1.13, "asymmetry": 0.27}, "Se1": {"Vzz_1e21_V_per_m2": 40.9, "asymmetry": 0.18}, "Se2": {"Vzz_1e21_V_per_m2": 48.6, "asymmetry": 0.08}, "Se3": {"Vzz_1e21_V_per_m2": 44.6, "asymmetry": 0.15}}}, "ground_state": {"method": "r²SCAN+rVV10", "program": "dft", "energy_above_hull_meV_per_atom": 0, "magnetic_order": "none"}, "notes_on_the_results": {"notes": ["The remaining notes are on the crystal's structure and ground state.", "The ground state's band edges weren't searched for again with spin–orbit coupling, so its gap with that may be too wide."]}, "run_times": {"this_property": ["r²SCAN+rVV10 single point with electric field gradients (30 atoms, 48 k-points): 30 s on 16 vCPUs (AMD EPYC)."]}}